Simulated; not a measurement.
{"material": "P-6m2 WC(10-10) on Fm-3m AcH₂(110)", "family": "joints between two conductors", "design": {"substrate": "AcH2", "film": "WC", "fit": 1}, "method": "One abrupt interface between two stoichiometric slabs in vacuum, at 0 K, with the film strained to the substrate. Indices are on the axes of each space group's standard setting. Each crystal was relaxed beforehand in r²SCAN+rVV10 in VASP. The learned potential PET-MAD ranked its faces and endings, and with D3 chose the arrangement, and but for magnetic metals and some other magnets set the film's thinning and inner displacements and each slab's far face, which DFT holds as they are. r²SCAN+rVV10 in our DFT code (PAW, 480 eV, dipole correction) relaxed up to 6 Å on each side of the interface, and the same atoms of each slab alone, for up to three pairs of endings. The values are those of the pair with the highest work of separation less the cost of its two cuts, which is the potential's less what the bare slabs gain in DFT.", "check_against_measurements": {"summary": "The works were compared with published values for 30 pairs. The 6 pairs of solid elements, whose values rest on estimated surface energies, were 0.27 J/m² off (root mean square), but the 24 of a metal on a carbide, nitride or boride, mostly measured as liquid drops and then raised by 28% (the median by which the solid metals' calculated surface energies exceed their liquids' measured surface tensions), were 1.3 J/m² too high on average, and their differences hardly beat predicting none (1.15 against 1.26 J/m²). The work functions of 41 faces, nearly all of elements, were 0.31 eV off, and 0.11 eV too low on average. Works between other compounds, and the distance, are unchecked. About a fifth of the library was added after this comparison: most of its magnets, ordered alloys and semimetals, every crystal of over 24 atoms, and those with Pr, Nd or a noble gas.", "properties": {"work of separation": {"bar": "missed, with an error in a change of 1.18 J/m², against a bar of 0.45 and 1.44 for predicting no change", "least_change_taken_as_resolved": "1.45 J/m²"}, "contact potential": {"bar": "missed, with an error in a change of 0.41 eV, against a bar of 0.30 and 0.82 for predicting no change", "least_change_taken_as_resolved": "0.45 eV"}}}, "warnings": ["Nothing tests how far the two crystals would react in time, or whether this interface could be grown. Other faces, endings or oxygen contents can give very different values."], "substrate": {"formula": "AcH2", "space_group": "Fm-3m", "lattice_lengths_A": [5.901, 5.901, 5.901], "face": "(110)", "cells_in_the_ending": 1, "outer_planes_before_relaxing": "AcH₂, AcH₂ at 2.1 Å", "on_the_relaxed_bare_face": "each element's outermost atom lies at a depth of 0.0 Å for H and 0.1 Å for Ac", "bare_work_function_eV": 1.81}, "film": {"formula": "WC", "space_group": "P-6m2", "lattice_lengths_A": [2.905, 2.905, 2.833], "face": "(10-10)", "cells_in_the_ending": 1, "outer_planes_before_relaxing": "C, W at 0.8 Å, C at 2.5 Å", "on_the_relaxed_bare_face": "each element's outermost atom lies at a depth of 0.0 Å for C and 0.6 Å for W", "note": "The lattice lengths are the unstrained crystal's, and the bare levels the strained film's.", "bare_work_function_eV": 5.51}, "fit": "6 cells of WC(10-10) on 2 of AcH₂(110), with [1-210] along [001], in 49.3 Å² and 96 atoms; the film is strained by +1.6% and −1.8% in the plane and +0.2% along its normal", "values": {"work_of_separation_J_per_m2": 2.17, "shortest_distance_across_A": 2.53, "contact_potential_eV": 3.69}, "standard_errors": {}, "definitions": {"work_of_separation_J_per_m2": "The energy to part the interface into two relaxed slabs, with the film still strained.", "shortest_distance_across_A": "The shortest distance between an atom of the substrate and one of the film.", "contact_potential_eV": "The film's work function less the substrate's, on the bare faces that join."}, "search": ["the learned potential PET-MAD, with D3's dispersion, relaxed 32 placings, and has a work of separation of 2.30 J/m² for this one", "AcH₂ ends, before relaxing and in one cell of its face, in AcH₂, AcH₂ at 2.1 Å", "WC ends, before relaxing and in one cell of its face, in C, W at 0.8 Å, C at 2.5 Å"], "other_endings": [], "bonding": "shortest distance across 2.53 Å (C–Ac, the film's atom first); contacts within 1.17 times their covalent radii and 0.7 Å of both atoms' shortest: C–Ac 6.1 per nm² at 2.53–2.81 Å", "structure": {"cell_A": [[0.0, 5.901, 0.0], [-8.346, 0.0, 0.0], [0.0, 0.0, 38.4]], "symbols": "Ac H H Ac H H Ac H H Ac H H Ac H H Ac H H Ac H H Ac H H Ac H H Ac H H Ac H H Ac H H W C W C W C W C W C W C W C W C W C W C W C W C W C W C W C W C W C W C W C W C W C W C W C W C W C W C W C W C W C W C", "substrate_atoms": 36, "positions_from_the_learned_potential_A": [[-2.08, 2.96, 7.39], [-4.18, 4.31, 7.37], [-4.17, 1.61, 7.36], [-4.17, 0.01, 9.34], [-2.09, 1.49, 9.32], [-2.09, 4.42, 9.32], [-2.09, 2.95, 11.43], [-4.18, 4.42, 11.39], [-4.17, 1.49, 11.39], [-4.17, 5.9, 13.42], [-2.09, 1.45, 13.46], [-2.08, 4.45, 13.47], [-2.09, 2.95, 15.53], [-4.18, 4.41, 15.52], [-4.17, 1.48, 15.52], [-4.18, 0.01, 17.92], [-2.08, 1.34, 17.37], [-2.08, 4.54, 17.37], [-6.26, 2.96, 7.39], [-0.0, 4.31, 7.37], [-8.35, 1.61, 7.36], [-0.0, 0.01, 9.34], [-6.27, 1.49, 9.32], [-6.26, 4.42, 9.32], [-6.26, 2.95, 11.43], [-0.01, 4.42, 11.39], [-8.35, 1.49, 11.39], [-0.0, 0.0, 13.41], [-6.26, 1.45, 13.46], [-6.26, 4.45, 13.46], [-6.25, 2.95, 15.53], [-0.01, 4.41, 15.53], [-8.34, 1.48, 15.53], [-8.34, 5.87, 17.84], [-6.27, 1.35, 17.36], [-6.26, 4.54, 17.35], [-1.52, 4.32, 31.04], [-2.91, 5.8, 30.31], [-1.52, 5.8, 28.6], [-2.91, 4.32, 27.75], [-1.52, 4.32, 26.07], [-2.91, 5.8, 25.23], [-1.51, 5.79, 23.54], [-2.91, 4.32, 22.72], [-1.51, 4.31, 20.99], [-2.89, 5.79, 20.27], [-1.52, 1.37, 31.04], [-2.91, 2.85, 30.31], [-1.52, 2.85, 28.6], [-2.91, 1.37, 27.75], [-1.52, 1.37, 26.07], [-2.91, 2.85, 25.23], [-1.52, 2.84, 23.54], [-2.91, 1.36, 22.73], [-1.52, 1.38, 20.99], [-2.93, 2.84, 20.39], [-4.3, 4.32, 31.04], [-5.7, 5.8, 30.31], [-4.3, 5.8, 28.6], [-5.7, 4.32, 27.75], [-4.3, 4.32, 26.07], [-5.69, 5.8, 25.23], [-4.3, 5.79, 23.55], [-5.69, 4.33, 22.73], [-4.29, 4.31, 21.01], [-5.7, 5.8, 20.25], [-4.3, 1.37, 31.04], [-5.7, 2.85, 30.31], [-4.3, 2.85, 28.6], [-5.7, 1.37, 27.75], [-4.3, 1.37, 26.07], [-5.69, 2.85, 25.23], [-4.3, 2.84, 23.55], [-5.69, 1.36, 22.73], [-4.3, 1.38, 21.02], [-5.67, 2.84, 20.43], [-7.08, 4.32, 31.04], [-0.13, 5.8, 30.31], [-7.08, 5.8, 28.6], [-0.13, 4.32, 27.75], [-7.08, 4.32, 26.07], [-0.13, 5.8, 25.23], [-7.08, 5.79, 23.55], [-0.13, 4.31, 22.72], [-7.08, 4.31, 21.0], [-0.13, 5.79, 20.34], [-7.08, 1.37, 31.04], [-0.13, 2.85, 30.31], [-7.08, 2.85, 28.6], [-0.13, 1.37, 27.75], [-7.08, 1.37, 26.07], [-0.13, 2.85, 25.23], [-7.08, 2.84, 23.55], [-0.13, 1.37, 22.72], [-7.08, 1.38, 21.0], [-0.12, 2.84, 20.32]], "relaxed_positions_A": [[-2.08, 2.96, 7.39], [-4.18, 4.31, 7.37], [-4.17, 1.61, 7.36], [-4.17, 0.01, 9.34], [-2.09, 1.49, 9.32], [-2.09, 4.42, 9.32], [-2.09, 2.95, 11.43], [-4.18, 4.42, 11.39], [-4.17, 1.49, 11.39], [-4.17, 5.9, 13.44], [-2.09, 1.45, 13.49], [-2.08, 4.45, 13.5], [-2.09, 2.94, 15.59], [-4.17, 4.43, 15.57], [-4.17, 1.46, 15.57], [-4.18, -0.02, 17.87], [-2.08, 1.26, 17.3], [-2.08, 4.61, 17.31], [-6.26, 2.96, 7.39], [-0.0, 4.31, 7.37], [-8.35, 1.61, 7.36], [0.0, 0.01, 9.34], [-6.27, 1.49, 9.32], [-6.26, 4.42, 9.32], [-6.26, 2.95, 11.43], [-0.01, 4.42, 11.39], [-8.35, 1.49, 11.39], [-0.0, 0.0, 13.44], [-6.26, 1.44, 13.48], [-6.26, 4.46, 13.49], [-6.25, 2.94, 15.56], [0.0, 4.4, 15.56], [-8.34, 1.5, 15.55], [-8.32, 5.89, 17.82], [-6.26, 1.28, 17.29], [-6.26, 4.6, 17.29], [-1.52, 4.33, 31.02], [-2.91, 5.8, 30.3], [-1.52, 5.81, 28.59], [-2.91, 4.33, 27.74], [-1.52, 4.33, 26.05], [-2.91, 5.81, 25.22], [-1.52, 5.8, 23.53], [-2.91, 4.33, 22.7], [-1.53, 4.33, 21.0], [-2.91, 5.81, 20.27], [-1.52, 1.38, 31.02], [-2.91, 2.85, 30.3], [-1.52, 2.85, 28.59], [-2.91, 1.38, 27.74], [-1.52, 1.38, 26.05], [-2.91, 2.85, 25.22], [-1.52, 2.85, 23.54], [-2.91, 1.38, 22.71], [-1.53, 1.39, 21.0], [-2.93, 2.85, 20.35], [-4.3, 4.33, 31.02], [-5.7, 5.8, 30.3], [-4.3, 5.81, 28.59], [-5.7, 4.33, 27.74], [-4.3, 4.33, 26.05], [-5.69, 5.81, 25.22], [-4.3, 5.8, 23.54], [-5.7, 4.33, 22.7], [-4.3, 4.33, 21.02], [-5.69, 5.81, 20.24], [-4.3, 1.38, 31.02], [-5.7, 2.85, 30.3], [-4.3, 2.85, 28.59], [-5.7, 1.38, 27.74], [-4.3, 1.38, 26.05], [-5.69, 2.85, 25.22], [-4.3, 2.85, 23.54], [-5.7, 1.38, 22.71], [-4.3, 1.39, 21.03], [-5.68, 2.86, 20.37], [-7.09, 4.33, 31.02], [-0.13, 5.8, 30.3], [-7.08, 5.81, 28.59], [-0.13, 4.33, 27.74], [-7.08, 4.33, 26.05], [-0.13, 5.81, 25.22], [-7.09, 5.8, 23.54], [-0.13, 4.33, 22.7], [-7.08, 4.33, 21.0], [-0.13, 5.81, 20.34], [-7.09, 1.38, 31.02], [-0.13, 2.85, 30.3], [-7.08, 2.85, 28.59], [-0.13, 1.38, 27.74], [-7.08, 1.38, 26.05], [-0.13, 2.85, 25.22], [-7.08, 2.85, 23.54], [-0.13, 1.38, 22.7], [-7.08, 1.39, 21.01], [-0.12, 2.85, 20.29]], "largest_force_eV_per_A": 0.039}, "run_times": ["structure search with the learned potential PET-MAD and D3 (96 atoms): 222 s on 16 vCPUs (AMD EPYC).", "r²SCAN+rVV10 relaxation of a slab in our DFT code, 2 runs (36 to 96 atoms): 56 to 1,018 s each on 16 vCPUs (AMD EPYC).", "r²SCAN+rVV10 single point of a slab in our DFT code, 2 runs (36 to 96 atoms): 42 to 441 s each on 16 vCPUs (AMD EPYC).", "r²SCAN+rVV10 relaxation of a slab in our DFT code (60 atoms): 111 s on 16 vCPUs (Intel Xeon).", "r²SCAN+rVV10 single point of a slab in our DFT code (60 atoms): 39 s on 16 vCPUs (AMD EPYC)."]}